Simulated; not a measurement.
{"formula": "La2Ni3IrSi4", "space_group": "P4mm", "property": "relaxed structure and formation energy", "method": {"name": "r²SCAN", "program": "dft", "known_error": "On alloys and other crystals with few anions or none in our tests, it missed measured formation enthalpies by 0.05 eV per atom and volumes by 1.5% on average. Its competing phases and elements may have used any of our builds. Put on one zero, their energies agreed within 0.13 meV per atom in nine of ten, but about one magnetic run in fifty ended in another state."}, "notes": ["A learned potential took the relaxation's first steps, and DFT finished it. No distortion of lower symmetry was looked for, except any that an order of spins or orbitals brings, so the crystal may be unstable against one.", "The values with spin–orbit coupling rest on a further run, with no atom moved. All the others leave it out.", "The hull is built from a list of measured and predicted phases of these elements, in the same method. Most of those were relaxed by a learned potential and then loosely by DFT, which in a few left the potential's cell as it was.", "In our tests the cohesive energies of 22 transition metals missed by 0.4 eV per atom on average, and a compound carries its elements' errors in proportion.", "The states at the Fermi level are averaged over about 0.1 eV.", "A label such as La1 counts that element's sites, in the structure's order.", "The formation energy is relative to double hcp La, ferromagnetic fcc Ni, fcc Ir and diamond Si."], "structure": {"cell": {"a": 4.144, "c": 9.66}, "sites": [["La", "1a", 0, 0, 0], ["La", "1b", 0.5, 0.5, 0.4965], ["Ni", "1a", 0, 0, 0.6196], ["Ni", "2c", 0.5, 0, 0.2482], ["Ir", "1b", 0.5, 0.5, 0.8714], ["Si", "1a", 0, 0, 0.3665], ["Si", "1b", 0.5, 0.5, 0.1293], ["Si", "2c", 0.5, 0, 0.7383]], "relaxed_in": "r²SCAN", "before_relaxation": {"source": "a calculated one, made by putting other elements into a structure from the Materials Project or the Crystallography Open Database and relaxing it with the learned potential PET-OMat", "space_group": "P4mm", "cell": {"a": 4.16, "c": 9.666}, "sites": [["La", "1a", 0, 0, 0], ["La", "1b", 0.5, 0.5, 0.4953], ["Ni", "1a", 0, 0, 0.621], ["Ni", "2c", 0.5, 0, 0.2486], ["Ir", "1b", 0.5, 0.5, 0.8714], ["Si", "1a", 0, 0, 0.3691], ["Si", "1b", 0.5, 0.5, 0.128], ["Si", "2c", 0.5, 0, 0.7384]]}}, "values": {"formation_energy_eV_per_atom": -0.833, "energy_above_hull_meV_per_atom": 33, "cohesive_energy_eV_per_atom": 5.59, "band_gap_eV": 0.0, "states_at_fermi_level_per_eV_per_atom": 0.58, "unenhanced_sommerfeld_coefficient_mJ_per_K2_per_mol_of_atoms": 1.36, "density_g_per_cm3": 7.59, "volume_Å3_per_atom": 16.59, "magnetic_order": "none", "formation_energy_with_spin_orbit_eV_per_atom": -0.832, "band_gap_with_spin_orbit_eV": 0.0, "states_at_fermi_level_with_spin_orbit_per_eV_per_atom": 0.58, "dimensions_of_bonding": 3, "is_polar": true, "nearest_neighbours_Å": {"Ni–Si": 2.37, "Ir–Si": 2.44, "La–Si": 3.12, "La–Ni": 3.16}, "neighbours": {"La1": "4 Ni at 3.17 Å, 4 Ir at 3.18 Å and 8 Si (4 at 3.19 and 4 at 3.27 Å) [1 more Si at 3.54 Å]", "La2": "8 Si (4 at 3.12 and 4 at 3.19 Å) and 8 Ni (4 at 3.16 and 4 at 3.17 Å) [1 more Si at 3.55 Å]", "Ni1": "5 Si (4 at 2.37 and 1 at 2.44 Å) and 4 La at 3.16 Å", "Ni2": "4 Si at 2.37 Å, 4 Ni at 2.93 Å and 4 La at 3.17 Å", "Ir": "5 Si (4 at 2.44 and 1 at 2.49 Å) and 4 La at 3.18 Å", "Si1": "5 Ni (4 at 2.37 and 1 at 2.44 Å) and 4 La at 3.19 Å [1 more La at 3.54 Å]", "Si2": "4 Ni at 2.37 Å, 1 Ir at 2.49 Å and 4 La at 3.19 Å [1 more La at 3.55 Å]", "Si3": "2 Ni at 2.37 Å, 2 Ir at 2.44 Å, 4 Si at 2.93 Å and 4 La (2 at 3.12 and 2 at 3.27 Å)"}, "shortest_distances_of_other_pairs_Å": {"Ni–Ir": 3.81}, "lowest_mixture_of_other_formulas": [{"formula": "LaNi2Si2", "space_group": "I4/mmm", "share_of_atoms": 0.75, "formation_energy_eV_per_atom": -0.778, "structure_is_from": "the Materials Project"}, {"formula": "LaIr2Si2", "space_group": "I4/mmm", "share_of_atoms": 0.25, "formation_energy_eV_per_atom": -1.125, "structure_is_from": "the Materials Project"}], "energy_above_that_mixture_meV_per_atom": 32}, "notes_on_the_results": {"notes": ["The crystal lies 33 meV per atom above another structure of this formula, one from Alexandria in space group P-4m2. That structure has a formation energy of −0.865 eV per atom and 16.4 Å³ per atom, and is listed with 10 atoms in its primitive cell. On its own mesh of k-points, that structure's gap is zero in r²SCAN.", "No lower state came from starting with parallel or opposed spins. The first, coarse run had moments, which died in the relaxation."]}, "run_times": {"relaxation_and_ground_state": ["The learned potential PET-OMat, first guess at the structure, which DFT may not use (10 atoms): 8 s on 4 vCPUs (AMD EPYC).", "r²SCAN single point, 11 runs: from 7 s (10 atoms, 200 k-points, light settings) to 55 s (20 atoms, 100 k-points, spin-polarised, light settings) on 4 vCPUs, summing to 4.2 min.", "r²SCAN single point (20 atoms, 108 k-points, spin-polarised, light settings): 4 s on one H100 GPU.", "r²SCAN relaxation, 2 runs (10 atoms): 32 s (256 k-points, spin-polarised, 5 steps) and 34 s (576 k-points, 4 steps) on 4 vCPUs.", "r²SCAN relaxation (10 atoms, 256 k-points, spin-polarised, 5 steps): 21 s on 16 vCPUs (AMD EPYC).", "r²SCAN single point with band energies (10 atoms, 256 k-points, bands at 144 k-points): 28 s on 4 vCPUs (Intel Xeon 6975P-C).", "r²SCAN single point with density of states (10 atoms, 147 k-points, 1,176-point k-mesh for the density of states): 21 s on 4 vCPUs (Intel Xeon Platinum 8259CL).", "r²SCAN+SOC single point with density of states (10 atoms, 147 k-points, 1,176-point k-mesh for the density of states): 93 s on 4 vCPUs (Intel Xeon 6975P-C).", "Together these used 37 vCPU-minutes and 4 s of an H100."]}}